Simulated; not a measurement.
{"property": "adsorption energy", "adsorbate": "F", "adsorbate_name": "fluorine atom", "adsorbate_formula": "F", "surface": "bare Cu(110)", "series": ["Adsorption of single atoms on bare Cu(110), changing the element", "Adsorption of the radicals CH3, NH2, OH and F on bare Cu(110), changing the element", "Adsorption of F on bare Cu, changing the face"], "definition": "The energy of the slab with one adsorbate, less those of the relaxed clean slab and the free adsorbate, so that a negative one means binding. It has no zero-point, thermal or spin–orbit term.", "method": "Plane-wave PAW DFT, with a dipole correction and Gaussian smearing of 0.2 eV, extrapolated to none. r²SCAN+rVV10 relaxed the slabs at a cutoff of 570 eV with a shifted 2×2 mesh, and their energies are single points with a shifted 4×4 mesh. rev-vdW-DF2, vdW-DF2 and RPBE each relaxed the lowest structure and its references again, with no search of its own (so a looser form may be lower in it) and with the slab scaled to its own lattice, at 510 eV (570 for vdW-DF2). The free adsorbate is in a box, at Γ with 0.01 eV of smearing. The DFT code's cutoffs are the middle of a smooth edge, and its single points have its search for lower electronic states. The slab's runs have no spin, and that with the adsorbate was tested for a magnetic state.", "slab": "The slab was cut from the bulk crystal, with 6 atomic layers. The lowest 2 are held at the bulk's places. Its cell has 72 Cu, and one adsorbate on one side, which is 0.93 per nm².", "search": "The learned potential PET-MAD with D3 and another learned potential proposed poses from 128 starts and 8 further moves. DFT took a few steps in 8 trials, and went on to relax 2. The search didn't look for reactions with the surface or for sites beneath it, which may lie lower. Starts were put in contact, so a barrier may lie between the gas and a structure here.", "known_errors": "Against 21 measured energies of atoms, CH₃, CO and NO on late transition metals, most at a higher coverage than ours, r²SCAN+rVV10 failed our check. It missed them by 0.55 eV on average (23% of their mean), always binding too strongly, and changes between like cases by 0.14 eV (38%). The other methods' errors in the energies were 20% in rev-vdW-DF2, 8% in vdW-DF2 and 8% in RPBE. For CO and NO alone r²SCAN+rVV10's error was 51%, and it put CO on another site on 4 of 5 metals where it is measured on top. None of those adsorbates had F. Against the RPA on its own structures, on Cu, Ru, Mo and TiN, r²SCAN+rVV10 bound molecules more strongly by 0.42 eV on average (44%, in 38 cases), and atoms and radicals by 0.45 eV (12%, in 17). rev-vdW-DF2 did so by 21% and 13%. In 70 random cases, two searches that were at least as thorough as this one differed by over 0.05 eV in five (by up to 1.2 eV, or about 50%), and in a sixth only one of them found a minimum with the molecule whole. So a lower structure is missed in a few per cent or more. In 25 cases, 1.3 to 2 times the area moved the energy by 0.02 eV on average (1%), and 0.19 at most. On ten metallic faces two more held layers moved CO's and O's energies by 0.06 eV on average (2%), and by 0.13 at most.", "adsorption_energy_eV": {"r²SCAN+rVV10": -4.37, "rev-vdW-DF2": -4.38, "vdW-DF2": -4.17, "RPBE": -3.99}, "the_same_from_half_of_F2_eV": {"r²SCAN+rVV10": -3.51, "rev-vdW-DF2": -3.2, "vdW-DF2": -3.25, "RPBE": -3.01}, "in_r²SCAN+rVV10": {"geometry": {"about": "A bond here is a distance within 0.4 Å of the sum of two covalent radii, or 0.3 Å with H.", "binding": "It is bonded to 2 Cu of the surface.", "bonds_to_the_surface": {"adsorbate F to surface Cu": {"ang": [1.93, 1.93], "bond_index_ICOBI": [0.17, 0.17]}}, "height_of_its_lowest_F_over_the_outermost_Cu_ang": 1.52, "largest_move_in_the_slab_but_for_H_ang": {"Cu": 0.1}, "shortest_distance_to_its_periodic_images_ang": 10.07}, "parts_of_the_energy_eV": {"straining_the_slab": 0.08, "joining_the_two_in_those_shapes": -4.45}, "rVV10's_term_within_the_whole_eV": -0.06, "bader_charges_e": {"net_on_the_adsorbate's_atoms": -0.72, "at_its_closest_bonds_before_and_after": {"surface Cu": [0.0, 0.28]}}, "work_function_clean_and_covered_eV": [4.53, 4.85], "d_band_centre_of_the_clean_site_from_the_fermi_level_eV": {"Cu": -2.44}, "moments_muB": {"free_adsorbate": 1.0, "clean_slab": 0.0, "slab_with_the_adsorbate": 0.0, "of_which_on_the_adsorbate_by_hirshfeld": 0.0}, "vibrations": {"about": "Harmonic and unscaled. The slab is fixed but for atoms bonded to the adsorbate (unless 6.5 or more times as heavy as their partner), so some modes are partly the slab's. The zero-point change is with all of it fixed. The adsorbed list has only modes with over 12% of their kinetic energy on the adsorbate. Modes against the surface are rough, and those under 100 cm⁻¹ aren't listed.", "adsorbed_per_cm": [440], "change_of_zero_point_energy_on_adsorption_eV": 0.05}, "structure": {"about": "In Å, from the slab's nearest atom, with z along the outward normal.", "cell_ang": [[10.07, 0.0, 0.0], [0.0, 10.681, 0.0], [0.0, 0.0, 23.0]], "adsorbate": ["F 1.29 0.00 1.44"], "nearest_atoms_of_the_slab": ["Cu 0.00 0.00 0.00", "Cu 2.58 0.00 0.00", "Cu 1.29 -1.78 -1.27", "Cu 1.29 1.78 -1.27", "Cu 3.80 1.77 -1.24", "Cu -1.22 1.77 -1.24", "Cu -1.22 -1.77 -1.23", "Cu 3.80 -1.77 -1.23", "Cu 0.03 3.56 -0.11", "Cu 2.55 3.56 -0.11"]}}, "as_the_other_functionals_relaxed_it": {"rev-vdW-DF2": {"lattice_longer_by_percent": 1.3, "bond_from_its_F_to_Cu_ang": 1.96}, "vdW-DF2": {"lattice_longer_by_percent": 5.4, "bond_from_its_F_to_Cu_ang": 2.0}, "RPBE": {"lattice_longer_by_percent": 3.2, "bond_from_its_F_to_Cu_ang": 1.99}}, "orbital_levels_from_the_vacuum_eV": {"about": "An empty level within 1.2 eV of the vacuum is left out.", "r²SCAN+rVV10": {"free_adsorbate": {"highest_filled": -10.74, "lowest_empty": -8.07}}}, "runs_below": "They are those on the slab with its adsorbate, and any that ran out of memory. The references' had like inputs, and are left out with their warnings. The first steps were stopped after six on purpose, which the DFT code can call a failure.", "run_times": ["relaxations with a learned potential, and not DFT (73 atoms): 8 s on one shared H100.", "search for poses with the learned potential PET-MAD-S 1.6.0 and D3 (73 atoms): 254 s on 16 vCPUs (Intel Xeon).", "r²SCAN+rVV10 first steps from several poses in the DFT code, 2 runs (73 atoms): 576 to 673 s each on 8 vCPUs (AMD EPYC).", "r²SCAN+rVV10 relaxation (73 atoms): 203 s on 8 vCPUs (AMD EPYC).", "r²SCAN+rVV10 forces at displaced structures, for vibrations, in the DFT code (73 atoms): 888 s on 8 vCPUs (AMD EPYC).", "r²SCAN+rVV10 single point (73 atoms): 711 s on 32 vCPUs (AMD EPYC).", "rev-vdW-DF2 relaxation (73 atoms): 210 s on 8 vCPUs (Intel Xeon).", "rev-vdW-DF2 single point (73 atoms): 71 s on 16 vCPUs (AMD EPYC).", "vdW-DF2 relaxation (73 atoms): 83 s on 8 vCPUs (AMD EPYC).", "vdW-DF2 single point (73 atoms): 117 s on 16 vCPUs (Intel Xeon).", "RPBE relaxation (73 atoms): 48 s on 8 vCPUs (AMD EPYC).", "RPBE single point (73 atoms): 94 s on 16 vCPUs (Intel Xeon)."]}